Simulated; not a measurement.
{"title": "Diffusion of Bi through V₂AlC, by Al vacancies", "series": ["Bi in conducting carbides, on a metal's site", "Guests in V₂AlC, on the Al site"], "method": "Plane-wave PAW DFT in our DFT code, in a neutral periodic cell of the ideal crystal, of fixed size, at 0 K, with no zero-point energy or spin–orbit coupling. The learned potential PET-OMat-S 1.0 proposed starting structures, and gives none of the values. r²SCAN relaxed them with quicker settings: a 2×2×2 k-mesh, a smearing of 0.2 eV, coarser grids, larger cores for a host's late metals, and plane waves that fade out around 390 eV. r²SCAN's energies are single points at those structures, on a 6×6×5 mesh (interpolated from a coarser one) with that cutoff at 390 eV and a search for lower electronic and magnetic states, and are extrapolated from a smearing of 0.1 eV to none. PBEsol, RPBE and optB86b-vdW gave single points on the coarse mesh, with spin only where r²SCAN has moments and with those structures stretched to each one's own lattice, and take r²SCAN's correction for the mesh.", "search": "The potential found 7 forms and tried 34 paths between them. r²SCAN then made 6 relaxations, screened the saddles that could matter by single points, and made 4 climbing-image elastic bands, from bent starts. No saddle's vibrations were calculated. The search allows one vacancy, within 5.7 Å of the guest, and at most one host atom on a wrong site, so it leaves out clusters of vacancies. This is diffusion through the perfect lattice, while in a real film grain boundaries are often much faster.", "definitions": "The migration barrier is the highest saddle of the lowest path found on which the guest can travel without end, over the defect's lowest form. The pair has to travel as a whole, so the vacancy must also get round the guest, or leave it and come back. A binding energy is positive where the two attract. The activation energies are the highest saddle over the lone guest on its site, with and without the cost of making the vacancy, and hold at low temperature while few guests are paired. But where a vacancy costs less than the binding energy, most guests on these sites are paired in equilibrium, so the one with equilibrium vacancies counts from the pair, and equals the migration barrier. Clusters aren't allowed for. A guest that prefers another sort of site has to pay that difference too. A removed host atom joins its own pure element (body-centred cubic V; face-centred cubic Al; diamond), so energies for different sites aren't for one equilibrium. A relaxation volume is by how much the defect would swell the crystal at a fixed shape (which the bulk modulus also assumes), and directions are on the conventional cell's three axes.", "known_errors": "Against measurements, the main method's activation energies with equilibrium vacancies, taken at a pure element's chemical potential or midway between the two and not at these records' narrower limits, were 51% off on average (2.25 eV, and at worst 101% too high, for Mo in MoSi₂) for 10 cases in TiC, ZrC, NbC, NiAl, MoSi₂, TiSi₂, CoSi₂ and TiN, and 9 were too high. That misses our mark for the values. The other functionals erred alike. The cell's size and the search's limits explain a part. The rest, which wasn't tested, is probably that real samples are off stoichiometry, and diffuse by clusters of defects or along boundaries. So diffusion in a real film may be many decades faster. The barrier wasn't checked apart from the other terms. In tests, a final mesh 1.6 times as dense moved 9 barriers by 0.01 eV on average (0.4% of their size, and 0.03 eV at most), and 21 vacancies' formation energies by 0.03 eV on average (1.4% of their size, and 0.13 eV at most). Cells of twice the size moved 14 barriers by 0.09 eV on average (3.0% of their size, and 0.39 eV at most), and 12 vacancies' formation energies by 0.07 eV on average (2.3% of their size, and 0.29 eV at most). VASP in our DFT code's place moved 7 barriers by 0.01 eV on average (0.3% of their size, and 0.02 eV at most), and 4 vacancies' formation energies by 0.01 eV on average (0.3% of their size, and 0.02 eV at most). The search can miss a lower path or form. Of 53 routes that a test searched again, twice as hard and with other potentials, 4 ended with a saddle or a resting form over 0.1 eV lower, and 2 with one that much higher, by up to 23% of the barrier. Binding energies are less sure in proportion. The denser mesh moved 7 of them by 0.03 eV on average (9% of their size, and 0.06 eV at most), and the larger cells moved 10 by 0.04 eV (10%, and 0.14 eV at most).", "doubts": ["Some of these results are doubtful; see the notes after them."], "host": {"name": "V₂AlC", "structure": "layered MAX phase", "space_group": "P6_3/mmc (194)", "r²SCAN lattice constants, Å": [2.886, 2.886, 13.119], "r²SCAN bulk modulus, GPa": 185, "supercell": "128 sites, at least 11.54 Å from their images", "formation energy, eV per atom": {"r²SCAN": -0.62, "PBEsol": -0.58, "RPBE": -0.56, "optB86b-vdW": -0.57}}, "values": {"migration barrier, eV": {"r²SCAN": 0.94, "PBEsol": 0.89, "RPBE": 0.84, "optB86b-vdW": 0.84}, "vacancy's formation energy, eV": {"against pure Al": {"r²SCAN": 2.98, "PBEsol": 2.94, "RPBE": 2.66, "optB86b-vdW": 2.86}}, "activation energy with equilibrium vacancies, eV": {"against pure Al": {"r²SCAN": 3.22, "PBEsol": 3.2, "RPBE": 2.89, "optB86b-vdW": 3.09}}, "binding energy of the lowest pair, eV": {"r²SCAN": 0.7, "PBEsol": 0.63, "RPBE": 0.62, "optB86b-vdW": 0.62}, "activation energy at a fixed concentration of vacancies, eV": {"r²SCAN": 0.24, "PBEsol": 0.26, "RPBE": 0.22, "optB86b-vdW": 0.23}, "r²SCAN binding energy of a pair 5.0 Å apart, partly with the quicker settings, eV": 0.22, "the path's highest hop that moves the guest": {"in which": "the guest moves 2.37 Å", "its top over the lowest pair, eV": {"r²SCAN": 0.48, "PBEsol": 0.48, "RPBE": 0.44, "optB86b-vdW": 0.46}}, "directions": "That barrier is for travel within the (0 0 1) plane or any equivalent. No way in all three dimensions was established. A vacancy that goes further than 5.7 Å from the guest wasn't tried, and might open more directions at that barrier.", "agreement": "r²SCAN, PBEsol, RPBE and optB86b-vdW put the migration barrier from 0.84 to 0.94 eV, a spread of 11% of r²SCAN's value."}, "rates": {"about": "Each is log₁₀ of a rate in s⁻¹, as ν exp(−E/kT) with that functional's energy. ν is 4.3 THz, the frequency in a sine-shaped well of the limiting hop's r²SCAN height, length and mass. That leaves out the entropy and the number of equivalent hops, which can add two or more decades, and an error of 0.1 eV is 0.75 decades at 400 °C.", "one pair's passages over the highest saddle": {"100 °C": {"r²SCAN": -0.0, "PBEsol": 0.6, "RPBE": 1.3, "optB86b-vdW": 1.3}, "400 °C": {"r²SCAN": 5.6, "PBEsol": 6.0, "RPBE": 6.3, "optB86b-vdW": 6.3}, "800 °C": {"r²SCAN": 8.2, "PBEsol": 8.4, "RPBE": 8.7, "optB86b-vdW": 8.7}}}, "the lowest form, in r²SCAN": {"form": "The guest is on a site of Al, 0.26 Å from its centre. Empty site: Al (2.6 Å from the guest).", "guest's nearest atoms' distances, Å": {"V": [2.69, 2.69, 2.76, 2.76, 2.89, 2.89], "Al": [2.91, 2.91, 3.08, 3.11, 3.22]}, "guest's moment, μB": 0.0, "relaxation volume, Å³": 6.8, "atoms around the guest (x y z from it, Å)": "V 1.21 0.89 2.23; V 1.21 0.89 -2.23; V -0.25 -1.68 -2.18; V -0.25 -1.68 2.18; V -1.71 0.86 2.16; V -1.71 0.86 -2.16; Al 1.29 -2.61 0.00; Al 1.27 2.62 0.00; Al -1.74 -2.54 0.00; Al -1.73 2.58 0.00; Al -3.22 0.01 0.00"}, "the highest saddle, in r²SCAN": {"on a hop in which": "an atom of Al moves 2.99 Å", "that atom's nearest atoms' distances, Å": {"Al": [2.42], "V": [2.59, 2.59, 2.85, 2.85, 2.85, 2.85], "Bi": [2.77]}, "guest's nearest atoms' distances, Å": {"V": [2.74, 2.74, 2.8, 2.8, 2.8, 2.8], "Al": [2.77, 3.0, 3.0, 3.11, 3.11]}, "guest's moment, μB": 0.0, "relaxation volume, Å³": 8.2, "atoms around the guest (x y z from it, Å)": "V 1.32 0.76 -2.28; V 1.32 0.76 2.28; Al 2.40 1.39 0.00; V -1.59 0.78 -2.17; V -1.59 0.78 2.17; V -0.12 -1.76 -2.17; V -0.12 -1.76 2.17; Al -1.57 2.55 0.00; Al 1.43 -2.64 0.00; Al -1.63 -2.65 0.00; Al -3.11 -0.08 0.00"}, "path": {"about": "Energies here are r²SCAN's with the quicker settings, over form A, which is the lowest with the final ones. These hops can be repeated without end, and each round advances the guest by 2.5 Å along [2 1 0] on average.", "forms": {"A": {"energy, eV": 0.0, "form": "The guest is on a site of Al, 0.26 Å from its centre. Empty site: Al (2.6 Å from the guest)."}, "B": {"energy, eV": 0.48, "form": "The guest is on a site of Al, 0.04 Å from its centre. Empty site: Al (5.0 Å from the guest)."}}, "hops": [{"from": "A", "to": "B", "in which": "an atom of Al moves 2.59 Å", "top, eV": 0.84}, {"from": "B", "to": "A", "in which": "an atom of Al moves 2.59 Å", "top, eV": 0.84}, {"from": "A", "to": "A", "in which": "an atom of Al moves 2.99 Å", "top, eV": 0.93}, {"from": "A", "to": "A", "in which": "the guest moves 2.37 Å", "top, eV": 0.47}]}, "notes_on_the_results": {"doubts": ["In r²SCAN the guest and a vacancy on the Al sites still attract by 0.22 eV when 5.0 Å apart. If that comes from the cell's size, that site's solution, binding and activation energies are off by up to as much."]}, "run_times": ["r²SCAN relaxation of the perfect supercell, in our DFT code (128 atoms): 65 s on 16 vCPUs (AMD EPYC).", "r²SCAN single points at the full cutoff, on the fine mesh with a search for lower electronic states, and on the coarse mesh, in our DFT code, 2 runs (127 to 128 atoms): 809 to 1,558 s each on 16 vCPUs (AMD EPYC).", "single points in PBEsol, RPBE, optB86b-vdW, in our DFT code, 2 runs (127 to 128 atoms): 161 to 207 s each on 8 vCPUs (AMD EPYC).", "relaxations of a reference crystal or molecule in each functional, in our DFT code, 10 runs (1 to 8 atoms): 4 to 51 s each on 8 vCPUs (AMD EPYC, Intel Xeon, Intel Xeon 6975P-C).", "a search for forms and paths with the learned potential PET-OMat-S 1.0, which only proposes structures (127 atoms): 332 s on 8 vCPUs (AMD EPYC).", "a stretch of the search for the lowest path, which is many r²SCAN relaxations and elastic bands, in our DFT code (127 atoms): 66 s on one H100.", "r²SCAN single points at the full cutoff, on the fine mesh with a search for lower electronic states, and on the coarse mesh, in our DFT code, 6 runs (127 to 128 atoms): 41 to 64 s each on one H100.", "single points in PBEsol, RPBE, optB86b-vdW, in our DFT code, 2 runs (127 to 128 atoms): 11 to 37 s each on one H100.", "a search for single sites' forms with the learned potential PET-OMat-S 1.0, which only proposes structures, 2 runs (127 to 128 atoms): 75 to 288 s each on 4 vCPUs (AMD EPYC).", "r²SCAN relaxations of one site, in our DFT code, 2 runs (127 to 128 atoms): 108 to 174 s each on 8 vCPUs (AMD EPYC, AMD EPYC 9755)."]}